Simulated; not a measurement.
{"formula": "WNi3Pt4", "space_group": "I4/mmm", "property": "Bader charges", "method": {"name": "r²SCAN, with Bader's analysis of the density", "program": "our DFT code", "known_error": "In our tests on over 100 crystals, our DFT code's and VASP's mean charges of an element differed by 0.01 e in the median, and by about 0.3 e at most, in perchlorates, where our DFT code's match a calculation with all the electrons."}, "notes": ["Sites are numbered by element in the order of the structure's list, and are given only where an element's atoms differ by 0.05 e or more.", "A Bader charge is not an oxidation state: in a salt it's usually smaller, and in an alloy it also counts how the atoms share the space.", "Our own script averages the atoms' charges, and gives any maximum of the density on a bond between two like atoms of a non-metal or metalloid to those atoms.", "Electrons between the atoms, as in an electride, count as an atom's unless the density has a maximum there.", "The values leave out spin–orbit coupling.", "The remaining notes are on the crystal's structure and ground state.", "r²SCAN can give a metal moments that are too large, or that the real one lacks, and can choose the wrong order."], "caution": "The crystal's structure or ground state is in some doubt; see the notes after the results.", "structure": {"cell": {"a": 3.842, "c": 14.803}, "sites": [["W", "2a", 0, 0, 0], ["Ni", "2b", 0, 0, 0.5], ["Ni", "4e", 0, 0, 0.2536], ["Pt", "8g", 0, 0.5, 0.1249]], "relaxed_in": "r²SCAN", "starting_structure": "a calculated one from the Alexandria database"}, "values": {"mean_charges_e": {"W": 1.36, "Ni": 0.28, "Pt": -0.55}, "charges_of_unlike_sites_e": {"Ni1": 0.17, "Ni2": 0.33}, "mean_basin_volumes_Å3": {"W": 12.4, "Ni": 10.4, "Pt": 16.4}}, "ground_state": {"method": "r²SCAN", "program": "our DFT code", "energy_above_hull_meV_per_atom": 42, "magnetic_order": "antiferromagnetic", "kind_of_order_is_decided_in_this_method": false}, "notes_on_the_results": {"notes": ["The remaining notes are on the crystal's structure and ground state.", "The magnetic order is undecided, since the lowest states are too close to rank with confidence."]}, "run_times": {"this_property": ["Our DFT code, r²SCAN single point with Bader charges (16 atoms, 400 k-points, spin-polarised): 46 s on 16 vCPUs (AMD EPYC)."]}}